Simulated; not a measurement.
{"reaction": "GeEt4 + NH3 → GeEt3(NH2) + C2H6", "what": "Exchange of Et in tetraethylgermane with NH3, in the gas", "ligands": {"Et": "ethyl", "NH2": "amido"}, "about": "Each species is calculated as one uncharged molecule in vacuum, in its lowest form found, whatever its form in a real solid, liquid or vapour. Molecules are chosen to fill series, and some have never been made.", "series": ["Exchange of Et in MEt4 with NH3, in the gas", "Exchange of X in GeX4 with NH3, in the gas", "Exchange of Et in GeEt4 with a co-reactant, in the gas"], "method": {"program": "The DFT code, in Gaussian basis sets, with all electrons and scalar relativity (X2C).", "structures": "Shapes, conformers and spins were searched with the learned potential OrbMol-v2. The lowest few of each spin were then relaxed in PBE0-D3(BJ), which also gave the harmonic vibrations. That used x2c-TZVPPall on C and H, and the energies' basis on other atoms.", "energies": "Single points on those structures, each with a search for lower electronic states, in x2c-TZVPPall (quadruple zeta from K on) with added diffuse functions, and with no counterpoise correction. Open shells are unrestricted, and so is a singlet where that lowers it. Each species has the spin that is lowest in ωB97M-V, which is the main method. ωB97M(2) is a double hybrid.", "CCSD(T)": "On restricted Hartree–Fock orbitals, in x2c-TZVPPall, plus MP2's change on going to x2c-QZVPPall with added diffuse functions. Hf to Hg instead have cc-pwCVTZ-PP and cc-pwCVQZ-PP, with core potentials. The valence is correlated, with any shells just under it, and the rest is frozen. It isn't extrapolated to a complete basis.", "thermal_terms": "An ideal gas at 1 bar, of rigid rotors with PBE0-D3(BJ)'s unscaled harmonic vibrations. The entropy of modes under about 100 cm⁻¹ is damped by Grimme's formula. Only one conformer counts, so entropies and free energies of floppy molecules are rough. All the methods share these terms, and the spin–orbit shift.", "charges_and_bond_orders": "Intrinsic charges and spin populations come from the DFT code's own form of intrinsic atomic orbitals, and bond orders are Wiberg–Mayer indices in similar orbitals.", "spin_orbit_coupling": "Only degenerate radicals' first-order lowering is counted, from their PBE0 orbitals, or for a free atom from the DFT code's built-in PBE atom."}, "check_against_measurements": "This reaction counts as unchecked, as the check had too few cases like it. On 30 measured exchange enthalpies (nearly all the mean, per ligand, of replacing all of a centre's halides, methyls or hydrides with HF or water), ωB97M-V is off by a mean of 5 kJ/mol (11%), and passes the marks that were set beforehand.", "check_of_the_search": "Of 139 random reactions that were searched again, with 2.5 times the effort and other random starts, 0 of 263 species and 2 of 32 saddles came out over 4 kJ/mol lower. The largest fall in a barrier was 41 kJ/mol (13%). The reaction enthalpies moved by a mean of 0.1 kJ/mol (0.04%). That leaves out 1 whose repeat hadn't ended.", "products_less_reactants": {"enthalpy_at_298_K_kJ_per_mol": {"ωB97M-V": -23.5, "PBE0-D3(BJ)": -21.6, "r²SCAN-D4": -26.4, "ωB97M(2)": -24.7, "CCSD(T)": -22.7}, "agreement": "The 5 values agree on its sign. They span 5 kJ/mol, or 20% of ωB97M-V's.", "its_parts_kJ_per_mol": {"ωB97M-V electronic energy": -23.0, "spin–orbit shift": 0.0, "PBE0-D3(BJ) zero-point energy": 1.7, "heating to 298 K": -2.3}, "PBE0-D3(BJ)_entropy_at_298_K_J_per_mol_K": 23, "ωB97M-V_Gibbs_energy_at_1_bar_kJ_per_mol": {"298 K": -30, "500 K": -36, "700 K": -42}, "D3(BJ)_dispersion's_part_of_PBE0's_value_kJ_per_mol": 6.6}, "barrier": {"path": "One step, in the reactant's spin, in which one molecule of the co-reactant binds to the centre, and passes a hydrogen to the leaving ligand's donor atom. No other mechanism was searched, and one may be faster. Any complex of the two reactants isn't calculated here. Where a Lewis acid meets a base such as NH3 or H2O, the barrier from their complex can be higher by 100 kJ/mol or more.", "search": "It's the lowest found in 40 tries with the learned potential OrbMol-v2, refined in PBE0-D3(BJ). Only the potential's own saddle, which lies close by, was followed downhill to both sides.", "check_against_measurements": "This kind of step is unchecked, as the check had no such case. A check on 9 measured activation energies (of β-hydride elimination from alkyls of B, Al and Ga, and of the decay of SiH4, Si2H6 and GeH4) missed its marks, as only 5 gave a saddle in PBE0. With ωB97M-V added for such saddles, 9 of the same cases give one, and ωB97M-V is off by a mean of 10 kJ/mol (6.3%), and most on Si2H6, whose saddle lies under its products. Its changes between like molecules are 83% off, and too few are clear for a verdict.", "from_the_separate_reactants_to_the_saddle_without_tunnelling": {"enthalpy_at_298_K_kJ_per_mol": {"ωB97M-V": 232.0, "PBE0-D3(BJ)": 220.9, "r²SCAN-D4": 217.2, "ωB97M(2)": 237.5, "CCSD(T)": 238.7}, "agreement": "The 5 values agree on its sign. They span 21 kJ/mol, or 9% of ωB97M-V's.", "its_parts_kJ_per_mol": {"ωB97M-V electronic energy": 239.5, "spin–orbit shift": 0.0, "PBE0-D3(BJ) zero-point energy": -2.8, "heating to 298 K": -4.7}, "PBE0-D3(BJ)_entropy_at_298_K_J_per_mol_K": -144, "ωB97M-V_Gibbs_energy_at_1_bar_kJ_per_mol": {"298 K": 275, "500 K": 303, "700 K": 331}, "D3(BJ)_dispersion's_part_of_PBE0's_value_kJ_per_mol": -14.2}, "saddle_in_PBE0-D3(BJ)": {"imaginary_wavenumber_cm⁻¹": 567, "breaking": [{"bond": "N–H", "length_Å": 1.096, "order": 0.65}, {"bond": "Ge–C", "length_Å": 2.602, "order": 0.3}], "forming": [{"bond": "C–H", "length_Å": 1.705, "order": 0.2}, {"bond": "Ge–N", "length_Å": 2.052, "order": 0.53}], "moving_hydrogen's_intrinsic_charge_e": 0.31, "centre's_intrinsic_charge_e": 1.04, "atoms_Å": "Ge 0.000 0.000 0.000; C -0.949 2.010 2.909; C -0.128 2.030 1.623; H -0.390 1.577 3.747; H -1.284 3.000 3.245; H -1.854 1.402 2.800; H 0.746 2.686 1.754; H -0.715 2.500 0.827; C -2.323 -1.196 1.256; C -1.940 -0.128 0.243; H -3.407 -1.294 1.345; H -1.932 -2.178 0.976; H -1.941 -0.958 2.252; H -2.360 -0.369 -0.737; H -2.321 0.849 0.536; C -0.266 -2.059 -2.107; C 0.476 -1.770 -0.810; H 0.066 -2.990 -2.575; H -1.342 -2.151 -1.941; H -0.123 -1.263 -2.843; H 1.557 -1.773 -0.986; H 0.287 -2.566 -0.083; C 2.333 1.452 -0.898; C 0.858 1.268 -1.221; H 2.879 0.505 -0.942; H 2.464 1.874 0.100; H 2.817 2.130 -1.605; H 0.330 2.219 -1.165; H 0.737 0.873 -2.234; N 1.113 -0.394 1.678; H 0.790 0.625 1.922; H 2.109 -0.525 1.537; H 0.754 -1.118 2.290"}}, "rates": {"method": "Transition-state theory for this one path, with no tunnelling or recrossing, for a free precursor molecule in 100 Pa of the co-reactant. It's capped where the step or its reverse would outrun the collisions of hard spheres 5 Å across. Where the two bind by over about 90 kJ/mol, most of the precursor can be held as their complex, and reacts more slowly than this. It's the forward rate alone, in the high-pressure limit, so a small molecule at a reactor's pressure can be far slower, and a surface far faster. The rates aren't checked against measurements, and an error of 10 kJ/mol changes one 8-fold at 300 °C. The methods share their entropies, whose error can be tenfold too, and isn't in the spread.", "200 °C": {"log10_of_the_rate_per_s": {"ωB97M-V": -23.1, "PBE0-D3(BJ)": -21.9, "r²SCAN-D4": -21.5, "ωB97M(2)": -23.7, "CCSD(T)": -23.8}, "spread_across_methods_in_powers_of_ten": 2.4, "in_ωB97M-V": {"set_by": "the saddle", "ΔH_kJ_per_mol": 233, "log10_of_the_prefactor_of_exp(−ΔH/RT)_per_s": 2.6}}, "300 °C": {"log10_of_the_rate_per_s": {"ωB97M-V": -18.5, "PBE0-D3(BJ)": -17.5, "r²SCAN-D4": -17.2, "ωB97M(2)": -19.0, "CCSD(T)": -19.1}, "spread_across_methods_in_powers_of_ten": 2.0, "in_ωB97M-V": {"set_by": "the saddle", "ΔH_kJ_per_mol": 234, "log10_of_the_prefactor_of_exp(−ΔH/RT)_per_s": 2.8}}, "400 °C": {"log10_of_the_rate_per_s": {"ωB97M-V": -15.3, "PBE0-D3(BJ)": -14.4, "r²SCAN-D4": -14.1, "ωB97M(2)": -15.7, "CCSD(T)": -15.8}, "spread_across_methods_in_powers_of_ten": 1.7, "in_ωB97M-V": {"set_by": "the saddle", "ΔH_kJ_per_mol": 235, "log10_of_the_prefactor_of_exp(−ΔH/RT)_per_s": 3.0}}}, "species": [{"species": "GeEt4", "name": "tetraethylgermane", "formula": "C8H20Ge", "spin": "singlet", "starts_relaxed": {"by the learned potential": 36, "by DFT, until clearly higher": 3}, "in_PBE0-D3(BJ)": {"bonds_to_the_centre": [{"ligand": "Et", "count": 4, "distances_Å": {"Ge–C": 1.962}, "bond_order": 0.89, "relaxed_force_constant_N_per_m": 245, "ligand's_intrinsic_charge_e": -0.24}], "angles_degrees": {"C–Ge–C": [109, 110]}, "centre's_charge_e": {"intrinsic": 0.96, "Bader": 1.56}, "dipole_moment_D": 0.0, "highest_filled_level_eV": -7.4, "orbital_gap_eV": 7.16, "zero_point_energy_kJ_per_mol": 687.2, "entropy_at_298_K_J_per_mol_K": 489, "strongest_harmonic_infrared_bands_[cm⁻¹,km/mol]": [[703, 79], [1043, 58], [3035, 162], [3100, 143], [3113, 150]], "atoms_Å": "Ge 0.000 0.000 0.000; C 0.720 1.466 2.426; C 1.094 0.235 1.613; H -0.319 1.422 2.764; H 0.830 2.382 1.840; H 1.346 1.573 3.316; H 0.997 -0.670 2.218; H 2.141 0.281 1.302; C -2.199 -1.239 1.477; C -1.894 -0.111 0.501; H -1.641 -1.123 2.410; H -3.260 -1.278 1.737; H -1.931 -2.213 1.061; H -2.478 -0.228 -0.416; H -2.185 0.854 0.925; C 1.685 1.682 -1.697; C 0.254 1.528 -1.205; H 2.016 0.797 -2.248; H 1.798 2.540 -2.365; H 2.382 1.823 -0.867; H -0.071 2.429 -0.677; H -0.433 1.407 -2.047; C -0.207 -1.910 -2.205; C 0.546 -1.652 -0.908; H -1.284 -1.992 -2.034; H -0.057 -1.101 -2.923; H 0.115 -2.836 -2.687; H 0.406 -2.481 -0.209; H 1.622 -1.591 -1.094"}}, {"species": "NH3", "name": "ammonia", "formula": "H3N", "smiles": "N", "spin": "singlet"}, {"species": "GeEt3(NH2)", "name": "aminotriethylgermane", "formula": "C6H17GeN", "spin": "singlet", "starts_relaxed": {"by the learned potential": 32, "by DFT, until clearly higher": 3}, "in_PBE0-D3(BJ)": {"bonds_to_the_centre": [{"ligand": "Et", "count": 2, "distances_Å": {"Ge–C": 1.954}, "bond_order": 0.88, "relaxed_force_constant_N_per_m": 253, "ligand's_intrinsic_charge_e": -0.24}, {"ligand": "Et", "count": 1, "distances_Å": {"Ge–C": 1.964}, "bond_order": 0.85, "relaxed_force_constant_N_per_m": 241, "ligand's_intrinsic_charge_e": -0.26}, {"ligand": "NH2", "count": 1, "distances_Å": {"Ge–N": 1.852}, "bond_order": 0.88, "relaxed_force_constant_N_per_m": 297, "ligand's_intrinsic_charge_e": -0.35}], "angles_degrees": {"C–Ge–C": [110, 112], "C–Ge–N": [106, 113]}, "centre's_charge_e": {"intrinsic": 1.08, "Bader": 1.72}, "dipole_moment_D": 1.03, "highest_filled_level_eV": -6.71, "orbital_gap_eV": 6.42, "zero_point_energy_kJ_per_mol": 583.4, "entropy_at_298_K_J_per_mol_K": 477, "strongest_harmonic_infrared_bands_[cm⁻¹,km/mol]": [[554, 150], [575, 44], [3037, 118], [3103, 104], [3113, 71]], "atoms_Å": "Ge 0.000 0.000 0.000; C -0.863 -1.339 2.435; C -0.851 0.025 1.759; H -1.392 -1.313 3.391; H -1.349 -2.085 1.803; H 0.151 -1.693 2.634; H -1.870 0.398 1.622; H -0.336 0.765 2.378; C 0.861 1.884 -2.057; C 0.175 1.827 -0.700; H 0.924 2.905 -2.442; H 0.323 1.289 -2.799; H 1.880 1.493 -2.006; H -0.829 2.259 -0.755; H 0.724 2.420 0.037; C 2.750 -0.129 0.927; C 1.747 -0.871 0.055; H 2.400 -0.048 1.960; H 3.719 -0.632 0.952; H 2.921 0.888 0.566; H 1.596 -1.892 0.414; H 2.118 -0.956 -0.970; N -1.060 -1.078 -1.069; H -1.975 -0.697 -1.270; H -0.635 -1.336 -1.948"}}, {"species": "C2H6", "name": "ethane", "formula": "C2H6", "smiles": "CC", "spin": "singlet"}], "run_times": ["search over shapes, conformers and spins, with the learned potential OrbMol-v2, 4 runs (4 to 29 atoms): 11 to 285 s each on 4 vCPUs (AMD EPYC, Intel Xeon).", "PBE0-D3(BJ) relaxations and vibrations, in the DFT code (29 atoms): 250 s on 16 vCPUs (AMD EPYC).", "single points in four functionals, with PBE0's charges and bond orders, in the DFT code, 2 runs (29 to 33 atoms): 105 to 191 s each on 16 vCPUs (AMD EPYC).", "PBE0-D3(BJ) relaxations and vibrations, in the DFT code, 2 runs (4 to 8 atoms): 7 to 12 s each on 4 vCPUs (AMD EPYC).", "single points in four functionals, with PBE0's charges and bond orders, in the DFT code, 2 runs (4 to 8 atoms): 15 to 19 s each on 4 vCPUs (AMD EPYC).", "PBE0-D3(BJ) relaxations and vibrations, in the DFT code (25 atoms): 391 s on 8 vCPUs (AMD EPYC).", "single points in four functionals, with PBE0's charges and bond orders, in the DFT code (25 atoms): 173 s on 8 vCPUs (AMD EPYC).", "CCSD(T) in a triple-zeta basis, and MP2 in a quadruple-zeta one, in the DFT code (29 atoms): 32 s on one H100.", "CCSD(T) in a triple-zeta basis, and MP2 in a quadruple-zeta one, in the DFT code, 2 runs (4 to 8 atoms): 3 to 8 s each on 4 vCPUs (AMD EPYC).", "CCSD(T) in a triple-zeta basis, and MP2 in a quadruple-zeta one, in the DFT code (25 atoms): 619 s on 32 vCPUs (AMD EPYC).", "search for the saddle point, with the learned potential OrbMol-v2 (33 atoms): 1,350 s on 4 vCPUs (AMD EPYC).", "PBE0-D3(BJ) saddle search and vibrations, in the DFT code (33 atoms): 173 s on 16 vCPUs (AMD EPYC).", "CCSD(T) in a triple-zeta basis, and MP2 in a quadruple-zeta one, in the DFT code (33 atoms): 51 s on one H200."]}